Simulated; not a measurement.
{"material": "amorphous SiO₂/largely crystalline HfO₂ with an oxide layer of 50% Sm and 50% Sr", "family": "dipole layers between amorphous silica and largely crystalline hafnia", "design": {"dopant": "Sm", "codopant": "Sr", "share": 50}, "added_cations_1e14_per_cm2": {"Sm": 3.63, "Sr": 3.63}, "method": "Learned potentials made this structure. NEP89 quenched the two films, and PET-MAD relaxed them, and then, with every mass set to 25 u, melted the middle of the stack at 5000 K, held it at 3200 K for 4.5 ps, cooled it to 1400 K in 9 ps and then to 100 K, and relaxed it. r²SCAN in our DFT code at 500 eV (PAW, Γ point, dipole correction) then relaxed it for up to 12 steps, towards 0.12 eV/Å. Atoms tagged 0 stayed where the potentials put them, and those tagged 2 moved as one body. The undoped stacks' and crystalline oxides' values were calculated beforehand in our DFT code, with the same PAW files. A threshold shift is the vacuum step of a blank, which is the same stack with a layer of HfO₂, less this stack's. The learned potential is poor for open 4f shells, so it melted Y in place of Sm, and only the DFT relaxation tells the two apart. There Sm is trivalent, with its 4f electrons held in the core, so their levels are left out of the gap.", "check_against_measurements": "This method missed its check: for six elements, differences between mean shifts were 0.32 V off, where 0.25 was allowed and predicting no change gives 0.44. That supports a large change's direction, and not its size. The other quantities are unchecked. No measured shift was compared for Sm. Measured with Sr alone, in other stacks: the most negative of five caps of unknown dose (Kirsch et al., Applied Physics Letters, 2008), whose shifts were 0.25 to 0.6 V in size (Sivasubramani et al., VLSI Symposium 2007).", "limits": "There is no silicon channel, gate metal or fixed charge, and the layer was put at the interface by hand. The potentials have no explicit long-range electrostatics. PET-MAD's energies favour large dipoles more than r²SCAN's do, so it probably exaggerates differences between layers. The slab's free faces can set its gap. The melt's height is fixed by an assumed volume for each oxide, which the added thickness mostly repeats.", "note": "This is one small glass. Its step scatters from glass to glass by 0.6 to 1.2 V, depending on the layer, so only the mean of many is a prediction. A state's shares are as our DFT code divides it among the atoms, and another division would give other shares.", "caution": "Some of these results are doubtful; see the notes after them.", "zero_of_the_shifts": "The blank only adds HfO₂ to HfO₂, which should shift nothing, yet its vacuum step lies 0.26 ± 0.05 V from that of the stack with no layer, for an unknown cause. So the zero of these shifts is unsure by about that much, and those from the blank were mostly more negative than the measured ones.", "threshold_shift_of_all_cells_V": {"mean": -0.923, "standard_error": 0.067, "cells": 128, "mean_from_the_stack_with_no_layer": -0.659}, "r2SCAN": {"vacuum_step_hafnia_less_silica_eV": -0.859, "slab_gap_eV": 4.102, "highest_filled_state_shares": {"O": 0.95, "Si": 0.03, "Hf": 0.0, "Sr": 0.01, "Sm": 0.0}, "lowest_empty_state_shares": {"O": 0.52, "Si": 0.02, "Hf": 0.41, "Sr": 0.02, "Sm": 0.03}, "threshold_shift_V": -0.685, "largest_force_left_eV_per_angstrom": 0.054, "dopants": {"Sm": {"effective_coordination_number": 5.72, "oxygen_bond_angstrom": 2.355, "share_of_its_oxygens_on_Si": 0.5, "share_of_its_oxygens_on_Hf": 0.55}, "Sr": {"effective_coordination_number": 5.25, "oxygen_bond_angstrom": 2.54, "share_of_its_oxygens_on_Si": 0.7, "share_of_its_oxygens_on_Hf": 0.39}}, "Si_O_Si_bridges": 41, "oxygens_on_one_Si": 15, "O_O_bonds": 0}, "structure_from_the_learned_potentials": {"cell_angstrom": [10.5, 10.5, 29.0], "elements": "O Si Si Si O O O Si O O O O O O O Si O O Si Si O O Si O O Si O O Si O Si O Si O Si O O O Si O O O O O Si Si O O O Si O O O O Si O O Si O O O O O Si O Si O Si Si Si O O O O O Hf O Hf O O Hf Hf Hf Hf Hf O O O Hf O O O O Hf O Hf O O O O O O O O O O O O O Hf O Hf Hf O Hf Hf O O O O Hf Hf O O O Hf O O Hf O Hf Hf Hf O O O Hf O O O O Hf O O O O O O O Sr Sr O O Sm Sm O Sr Sm O O Sm Sr", "tags": "111010100110101011000100100011101000011111101111011010101000010100111010111121111111212121222221221212221222122122211111211122211122221122122121111111111111111111", "positions_angstrom": [[10.486, 8.818, 10.519], [5.916, 8.937, 10.344], [0.624, 9.305, 11.957], [6.634, 8.382, 7.356], [3.34, 1.997, 11.042], [3.826, 2.789, 8.671], [8.074, 3.334, 16.009], [9.465, 2.589, 8.124], [0.504, 2.255, 7.66], [8.924, 2.163, 12.288], [1.037, 8.024, 12.795], [0.215, 10.23, 7.617], [4.723, 7.904, 10.232], [9.564, 5.928, 5.936], [2.055, 10.099, 11.727], [0.152, 10.073, 5.982], [7.302, 3.53, 10.884], [6.872, 5.106, 17.873], [8.408, 1.641, 5.687], [4.251, 2.934, 7.131], [5.741, 6.997, 7.358], [1.124, 1.991, 12.381], [5.97, 5.375, 7.279], [7.142, 5.053, 6.215], [6.533, 5.911, 11.261], [5.689, 0.572, 5.949], [8.088, 7.968, 6.813], [10.138, 7.206, 8.247], [8.853, 3.083, 10.958], [1.333, 5.104, 12.639], [6.253, 4.642, 10.318], [8.391, 1.663, 7.322], [3.498, 3.32, 10.137], [6.766, 9.087, 8.798], [2.854, 0.858, 5.995], [1.548, 0.157, 5.322], [4.211, 0.313, 5.279], [1.236, 1.03, 9.831], [10.22, 7.35, 9.836], [3.65, 5.027, 14.322], [4.722, 4.222, 10.697], [6.047, 4.79, 15.488], [2.098, 4.128, 10.266], [4.683, 4.481, 6.832], [10.175, 1.478, 13.085], [5.064, 10.423, 12.937], [7.099, 8.409, 11.424], [9.219, 2.22, 9.661], [3.076, 2.492, 6.07], [4.565, 5.53, 15.563], [0.927, 6.391, 10.382], [6.43, 4.784, 8.714], [8.815, 6.74, 10.319], [9.149, 4.119, 7.727], [7.771, 6.944, 11.524], [2.651, 0.53, 7.605], [4.31, 9.067, 13.586], [9.586, 7.378, 6.713], [9.504, 0.503, 5.288], [8.792, 3.213, 5.288], [6.974, 1.133, 5.098], [4.852, 7.162, 15.643], [6.045, 9.573, 6.443], [2.013, 1.141, 11.248], [5.433, 1.809, 6.985], [8.686, 4.574, 6.233], [10.187, 2.095, 14.546], [6.669, 3.777, 16.757], [0.94, 4.924, 11.093], [1.196, 0.878, 8.239], [7.015, 2.724, 18.301], [10.424, 8.464, 5.816], [8.605, 2.534, 20.261], [4.895, 5.008, 19.726], [3.292, 2.43, 18.387], [8.548, 6.456, 18.568], [10.259, 1.218, 22.087], [3.177, 3.783, 19.83], [3.759, 0.312, 17.085], [8.67, 7.747, 20.192], [5.124, 1.422, 18.226], [10.349, 3.813, 19.716], [10.289, 9.095, 19.715], [8.513, 1.182, 18.704], [6.759, 4.997, 23.475], [1.413, 10.341, 16.044], [5.01, 8.949, 23.84], [5.159, 2.508, 20.181], [5.01, 7.581, 22.369], [8.51, 10.283, 20.118], [3.254, 3.747, 21.889], [6.759, 6.465, 22.081], [10.262, 3.746, 21.892], [10.258, 4.996, 23.478], [3.257, 1.218, 22.084], [10.076, 3.423, 16.293], [5.006, 3.7, 23.84], [1.511, 8.946, 23.841], [9.863, 4.917, 17.805], [10.258, 6.466, 22.085], [4.832, 10.316, 19.623], [1.511, 3.699, 23.852], [1.508, 0.889, 23.902], [8.509, 0.892, 23.901], [3.319, 8.07, 17.963], [8.505, 6.144, 23.899], [6.766, 3.745, 21.892], [5.01, 0.89, 23.894], [5.016, 7.857, 20.2], [5.009, 2.331, 22.368], [6.766, 8.994, 21.886], [1.917, 1.161, 17.512], [1.508, 7.581, 22.366], [1.508, 6.142, 23.899], [8.509, 7.583, 22.367], [10.461, 8.976, 16.438], [8.499, 5.083, 20.005], [1.385, 7.733, 15.657], [10.224, 2.362, 18.125], [1.439, 2.584, 20.317], [10.259, 10.243, 23.472], [3.177, 9.072, 19.699], [1.605, 10.299, 19.121], [6.971, 7.792, 18.263], [3.26, 6.466, 22.085], [6.761, 10.246, 23.471], [10.261, 8.995, 21.885], [1.467, 7.969, 20.269], [6.656, 9.231, 19.716], [9.761, 10.255, 17.892], [1.508, 2.334, 22.376], [8.511, 2.335, 22.374], [3.258, 10.242, 23.471], [8.514, 3.7, 23.85], [1.592, 4.939, 19.486], [0.428, 4.872, 15.197], [3.258, 4.995, 23.476], [6.762, 1.217, 22.081], [9.173, 8.2, 15.24], [5.01, 6.143, 23.902], [8.512, 8.949, 23.842], [6.685, 4.003, 19.843], [3.258, 8.994, 21.884], [6.829, 0.162, 18.166], [10.165, 10.373, 12.768], [1.573, 2.746, 16.246], [3.858, 5.222, 17.001], [6.514, 0.006, 13.704], [4.284, 1.281, 13.357], [6.307, 2.371, 14.085], [3.401, 7.29, 12.035], [9.957, 4.263, 11.013], [8.442, 6.738, 12.965], [2.037, 3.578, 14.215], [5.048, 6.662, 18.244], [5.517, 2.591, 16.502], [6.908, 8.286, 14.385], [3.292, 8.998, 15.744], [10.196, 7.712, 18.079], [5.372, 10.227, 11.266], [10.409, 6.696, 14.058], [1.601, 6.091, 17.415]]}, "structure_after_r2SCAN": {"cell_angstrom": [10.5, 10.5, 29.0], "elements": "O Si Si Si O O O Si O O O O O O O Si O O Si Si O O Si O O Si O O Si O Si O Si O Si O O O Si O O O O O Si Si O O O Si O O O O Si O O Si O O O O O Si O Si O Si Si Si O O O O O Hf O Hf O O Hf Hf Hf Hf Hf O O O Hf O O O O Hf O Hf O O O O O O O O O O O O O Hf O Hf Hf O Hf Hf O O O O Hf Hf O O O Hf O O Hf O Hf Hf Hf O O O Hf O O O O Hf O O O O O O O Sr Sr O O Sm Sm O Sr Sm O O Sm Sr", "tags": "111010100110101011000100100011101000011111101111011010101000010100111010111121111111212121222221221212221222122122211111211122211122221122122121111111111111111111", "positions_angstrom": [[10.56, 8.628, 10.498], [5.981, 8.922, 10.328], [0.817, 9.074, 11.877], [6.634, 8.382, 7.356], [3.38, 1.916, 11.06], [3.826, 2.789, 8.671], [8.612, 3.034, 15.775], [9.465, 2.589, 8.124], [0.504, 2.255, 7.66], [9.041, 1.994, 12.318], [1.318, 7.809, 12.685], [0.215, 10.23, 7.617], [4.783, 7.898, 10.249], [9.564, 5.928, 5.936], [2.187, 9.953, 11.596], [0.152, 10.073, 5.982], [7.418, 3.523, 10.948], [7.478, 4.672, 17.718], [8.408, 1.641, 5.687], [4.251, 2.934, 7.131], [5.741, 6.997, 7.358], [1.203, 1.777, 12.372], [5.97, 5.375, 7.279], [7.142, 5.053, 6.215], [6.515, 5.868, 11.26], [5.689, 0.572, 5.949], [8.088, 7.968, 6.813], [10.138, 7.206, 8.247], [8.968, 3.012, 11.045], [1.817, 4.96, 12.493], [6.308, 4.577, 10.324], [8.391, 1.663, 7.322], [3.539, 3.235, 10.145], [6.766, 9.087, 8.798], [2.854, 0.858, 5.995], [1.548, 0.157, 5.322], [4.211, 0.313, 5.279], [1.238, 0.988, 9.823], [10.233, 7.19, 9.822], [4.462, 4.561, 13.867], [4.785, 4.109, 10.707], [6.652, 4.514, 15.357], [2.099, 3.952, 10.116], [4.683, 4.481, 6.832], [10.287, 1.177, 13.057], [5.23, 10.4, 12.855], [7.18, 8.344, 11.386], [9.282, 2.254, 9.677], [3.076, 2.492, 6.07], [5.164, 5.203, 15.184], [0.907, 6.191, 10.312], [6.43, 4.784, 8.714], [8.799, 6.581, 10.239], [9.149, 4.119, 7.727], [7.811, 6.854, 11.478], [2.651, 0.53, 7.605], [4.561, 8.995, 13.412], [9.586, 7.378, 6.713], [9.504, 0.503, 5.288], [8.792, 3.213, 5.288], [6.974, 1.133, 5.098], [5.371, 6.836, 15.156], [6.045, 9.573, 6.443], [2.071, 0.999, 11.194], [5.433, 1.809, 6.985], [8.686, 4.574, 6.233], [10.336, 1.481, 14.595], [7.246, 3.403, 16.571], [1.102, 4.783, 11.077], [1.196, 0.878, 8.239], [7.614, 2.285, 18.052], [10.424, 8.464, 5.816], [9.18, 2.068, 20.036], [5.462, 4.51, 19.467], [3.854, 2.04, 18.132], [9.129, 5.998, 18.39], [10.853, 0.724, 21.859], [3.742, 3.327, 19.621], [4.28, -0.08, 16.9], [9.264, 7.271, 19.992], [5.676, 0.999, 17.991], [10.927, 3.355, 19.496], [10.871, 8.626, 19.519], [9.075, 0.715, 18.503], [7.353, 4.503, 23.247], [1.871, 9.96, 15.918], [5.604, 8.455, 23.612], [5.754, 2.019, 19.939], [5.604, 7.087, 22.141], [9.047, 9.822, 19.921], [3.849, 3.253, 21.661], [7.353, 5.971, 21.853], [10.856, 3.253, 21.664], [10.852, 4.502, 23.25], [3.851, 0.724, 21.856], [10.612, 2.974, 16.064], [5.6, 3.206, 23.612], [2.106, 8.452, 23.613], [10.43, 4.464, 17.638], [10.852, 5.972, 21.857], [5.4, 9.86, 19.376], [2.105, 3.205, 23.624], [2.102, 0.395, 23.674], [9.103, 0.398, 23.673], [3.839, 7.629, 17.744], [9.099, 5.65, 23.671], [7.36, 3.251, 21.664], [5.604, 0.396, 23.666], [5.594, 7.398, 19.976], [5.603, 1.837, 22.14], [7.36, 8.5, 21.658], [2.41, 0.779, 17.372], [2.102, 7.087, 22.139], [2.102, 5.648, 23.671], [9.104, 7.089, 22.139], [10.934, 8.573, 16.253], [9.081, 4.617, 19.83], [1.775, 7.303, 15.433], [10.823, 1.895, 17.914], [2.023, 2.107, 20.075], [10.853, 9.749, 23.244], [3.741, 8.622, 19.489], [2.177, 9.851, 18.959], [7.573, 7.37, 18.047], [3.855, 5.973, 21.857], [7.355, 9.752, 23.243], [10.855, 8.501, 21.657], [2.047, 7.491, 20.042], [7.215, 8.785, 19.495], [10.339, 9.809, 17.762], [2.102, 1.84, 22.148], [9.105, 1.841, 22.146], [3.852, 9.748, 23.243], [9.108, 3.207, 23.623], [2.176, 4.478, 19.254], [0.913, 4.399, 14.969], [3.852, 4.501, 23.248], [7.356, 0.723, 21.854], [9.555, 7.943, 15.091], [5.605, 5.649, 23.674], [9.106, 8.455, 23.614], [7.286, 3.522, 19.626], [3.852, 8.5, 21.656], [7.39, -0.272, 17.929], [10.28, 10.104, 12.641], [2.104, 2.263, 15.974], [4.311, 4.896, 16.533], [6.684, 0.034, 13.581], [4.395, 1.248, 13.334], [6.65, 2.391, 13.828], [3.782, 6.943, 12.109], [10.099, 4.149, 11.271], [8.553, 6.617, 12.869], [2.81, 3.029, 13.969], [5.61, 6.2, 17.976], [6.043, 2.279, 16.305], [7.326, 8.331, 14.244], [3.734, 8.645, 15.556], [10.742, 7.266, 17.867], [5.515, 10.272, 11.188], [10.698, 6.289, 13.888], [2.112, 5.658, 17.172]]}, "notes_on_the_results": {"known_limit": "Where our DFT code holds a lanthanide's 4f shell in the core, it uses pslibrary's PAW files with an added f projector. That projector was set by agreement with VASP, so a repeat in VASP isn't wholly independent. "}, "run_times": ["melt and quench of 2 cells with the learned potential PET-MAD, 64 runs (162 atoms): 2,085 to 5,682 s each on 4 vCPUs (AMD EPYC, Intel Xeon).", "r²SCAN relaxation in our DFT code, 128 runs (162 atoms): 158 to 825 s each on 16 vCPUs (AMD EPYC, Intel Xeon).", "HSE06 single point in our DFT code, 4 runs (162 atoms): 717 to 1,024 s each on 16 vCPUs (Intel Xeon)."]}